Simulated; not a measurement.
{"formula": "Rb2BaNp2S7", "space_group": "I4/mmm", "property": "electric field gradients and quadrupole couplings", "method": {"name": "r²SCAN+rVV10", "program": "dft", "known_error": "In our tests on 74 crystals, none a known magnet or with a U, 83 quadrupole couplings lay typically 10% from the measured ones, but small ones can be far off, and in four salts with nearly degenerate d orbitals Fe's Mössbauer splittings were mostly 1.6 to 3 times too large."}, "notes": ["The gradients are for atoms at rest. Vzz is the tensor's principal value of largest size. A coupling is the size of eQVzz/h, for the isotope's tabulated quadrupole moment Q (Stone, IAEA, INDC(NDS)-0833, 2021). A site's number counts its element's sites in the structure's order.", "Spin–orbit coupling is left out, which can move the gradients at and beside Np. In our tests it moved some heavy elements' by next to nothing, and Bi's in Bi₂Se₃ by over half.", "The remaining notes are on the crystal's structure and ground state.", "A partly filled 5f shell has several states in r²SCAN, and a calculation can end in one that is up to 0.1 eV per atom above the lowest, with another gap and another ranking of the magnetic orders.", "The ground state's moments on neptunium are the spins alone, without the orbital moments that spin–orbit coupling brings. The real moments on neptunium, and their order, may be quite different, or they may vanish.", "r²SCAN puts the filled 5f levels of neptunium too high and the empty ones too low, so the real gap may be much wider than r²SCAN's.", "With spin–orbit coupling a gap in r²SCAN+rVV10 is usually too narrow, so it needn't be nearer the real one than the gap without.", "r²SCAN+rVV10 can choose the wrong magnetic order, or give one to a crystal that really has none."], "caution": "The crystal's structure or ground state is in some doubt; see the notes after the results.", "structure": {"cell": {"a": 5.208, "c": 26.242}, "sites": [["Rb", "4e", 0, 0, 0.1822], ["Ba", "2a", 0, 0, 0], ["Np", "4e", 0, 0, 0.402], ["S", "2b", 0, 0, 0.5], ["S", "4e", 0, 0, 0.3092], ["S", "8g", 0, 0.5, 0.0884]], "relaxed_in": "r²SCAN+rVV10", "starting_structure": "a calculated one from the Alexandria database"}, "values": {"sites": {"Rb": {"Vzz_1e21_V_per_m2": -0.55, "asymmetry": 0.21, "Vzz_axis": "towards a neighbouring S", "isotope": "87Rb", "quadrupole_coupling_size_MHz": 1.78, "highest_NQR_line_MHz": 0.894}, "Ba": {"Vzz_1e21_V_per_m2": -1.49, "asymmetry": 0.29, "isotope": "137Ba", "quadrupole_coupling_size_MHz": 8.53, "highest_NQR_line_MHz": 4.32}, "Np": {"Vzz_1e21_V_per_m2": null}, "S1": {"Vzz_1e21_V_per_m2": 3.81, "asymmetry": 0.01, "isotope": "33S", "quadrupole_coupling_size_MHz": 6.4, "highest_NQR_line_MHz": 3.2}, "S2": {"Vzz_1e21_V_per_m2": -1.27, "asymmetry": 0.34, "isotope": "33S", "quadrupole_coupling_size_MHz": 2.13, "highest_NQR_line_MHz": 1.09}, "S3": {"Vzz_1e21_V_per_m2": 1.33, "asymmetry": 0.12, "isotope": "33S", "quadrupole_coupling_size_MHz": 2.23, "highest_NQR_line_MHz": 1.12}}}, "ground_state": {"method": "r²SCAN+rVV10", "program": "dft", "energy_above_hull_meV_per_atom": 96, "magnetic_order": "antiferromagnetic", "kind_of_order_is_decided_in_this_method": false}, "notes_on_the_results": {"notes": ["In 10²¹ V/m², Vzz comes out as +11.2 (asymmetry 0.02) at Np. That isn't given as a value, since the f shell may be partly filled, and this calculation can't be relied on for which of its orbitals are filled.", "The gradients are those of the magnetic state, whose order, uneven filling of the orbitals or slight distortion can give a site a gradient or an asymmetry that the structure's symmetry forbids. Where it makes a site's atoms differ, the largest is given. Vzz runs from −0.88 to +1.33 at S3. An NQR line leaves out the hyperfine field of that order, which would split it.", "The remaining notes are on the crystal's structure and ground state.", "The magnetic order is undecided, since the states that were compared may fill their orbitals differently.", "A distortion to a lower symmetry strains the crystal by up to 0.5% and shifts atoms by up to 0.02 Å, which is averaged out in the structure that is given."]}, "run_times": {"this_property": ["r²SCAN+rVV10 single point with electric field gradients (24 atoms, 60 k-points, spin-polarised): 5.8 min on 16 vCPUs (Intel Xeon)."]}}